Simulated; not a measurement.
{"formula": "KCu2TeCl8", "space_group": "P-1", "property": "electric field gradients and quadrupole couplings", "method": {"name": "r²SCAN+U+rVV10 (U = 3 eV on Cu)", "program": "dft", "known_error": "In our tests on 74 crystals, none a known magnet or with a U, 83 quadrupole couplings lay typically 10% from the measured ones, but small ones can be far off, and in four salts with nearly degenerate d orbitals Fe's Mössbauer splittings were mostly 1.6 to 3 times too large."}, "notes": ["The gradients are for atoms at rest. Vzz is the tensor's principal value of largest size. A coupling is the size of eQVzz/h, for the isotope's tabulated quadrupole moment Q (Stone, IAEA, INDC(NDS)-0833, 2021). A site's number counts its element's sites in the structure's order.", "Spin–orbit coupling is left out, which can move the gradients at and beside Te. In our tests it moved some heavy elements' by next to nothing, and Bi's in Bi₂Se₃ by over half.", "The gradients are those of the magnetic state, whose order, uneven filling of the orbitals or slight distortion can give a site a gradient or an asymmetry that the structure's symmetry forbids. Where it makes a site's atoms differ, the largest is given. An NQR line leaves out the hyperfine field of that order, which would split it.", "The remaining notes are on the crystal's structure and ground state.", "In our tests on five chlorides and bromides, the gap in r²SCAN with a U was up to 1.5 eV too narrow.", "r²SCAN+U+rVV10 can choose the wrong magnetic order, or give one to a crystal that really has none."], "caution": "Some of these results are doubtful; see the notes after them.", "values": {"sites": {"K": {"Vzz_1e21_V_per_m2": -2.04, "asymmetry": 0.27, "isotope": "39K", "quadrupole_coupling_size_MHz": 2.97, "highest_NQR_line_MHz": 1.5}, "Cu": {"Vzz_1e21_V_per_m2": -6.75, "asymmetry": 0.37, "Vzz_axis": "at 82° to its shortest bond (to Cl)", "isotope": "63Cu", "quadrupole_coupling_size_MHz": 35.9, "highest_NQR_line_MHz": 18.4}, "Te": {"Vzz_1e21_V_per_m2": -9.84, "asymmetry": 0.51}, "Cl1": {"Vzz_1e21_V_per_m2": 15.4, "asymmetry": 0.43, "isotope": "35Cl", "quadrupole_coupling_size_MHz": 30.5, "highest_NQR_line_MHz": 15.7}, "Cl2": {"Vzz_1e21_V_per_m2": 17.1, "asymmetry": 0.06, "isotope": "35Cl", "quadrupole_coupling_size_MHz": 33.7, "highest_NQR_line_MHz": 16.9}, "Cl3": {"Vzz_1e21_V_per_m2": 15.1, "asymmetry": 0.96, "isotope": "35Cl", "quadrupole_coupling_size_MHz": 29.8, "highest_NQR_line_MHz": 17.0}, "Cl4": {"Vzz_1e21_V_per_m2": -10.5, "asymmetry": 0.96, "isotope": "35Cl", "quadrupole_coupling_size_MHz": 20.7, "highest_NQR_line_MHz": 11.8}}}, "structure": {"cell": {"a": 6.122, "b": 6.523, "c": 8.479, "alpha": 71.06, "beta": 80.27, "gamma": 82.25}, "sites": [["K", "1a", 0, 0, 0], ["Cu", "2i", 0.476, 0.5246, 0.821], ["Te", "1g", 0, 0.5, 0.5], ["Cl", "2i", 0.0905, 0.5079, 0.7868], ["Cl", "2i", 0.1519, 0.8607, 0.3492], ["Cl", "2i", 0.3818, 0.2969, 0.4443], ["Cl", "2i", 0.4925, 0.771, 0.9582]], "relaxed_in": "r²SCAN+U+rVV10 (U = 3 eV on Cu)", "starting_structure": "a calculated one from the Alexandria database"}, "ground_state": {"method": "r²SCAN+U+rVV10", "program": "dft", "energy_above_hull_meV_per_atom": 50, "magnetic_order": "antiferromagnetic"}, "notes_on_the_results": {"notes": ["By Löwdin's projections, Cu's d orbitals hold 9.65 electrons, and dxy + dx²−y² − (dxz + dyz)/2 − dz² is −0.28, with z along the axis of Vzz. These counts move charge from anions to cations, so they compare only between sites with like neighbours, and to about 0.03 electron. A positive imbalance makes Vzz more positive, but uneven p orbitals, which aren't counted, often outweigh it.", "Where the asymmetry is near 1, Vzz's sign and axis say little.", "The remaining notes are on the crystal's structure and ground state.", "The electrons with a U may settle in several states, and this is the lowest that a search found in this cell."]}, "run_times": {"this_property": ["r²SCAN+U+rVV10 single point with electric field gradients (24 atoms, 72 k-points, spin-polarised): 56 s on 16 vCPUs (Intel Xeon).", "r²SCAN+U+rVV10 single point (24 atoms, 72 k-points, spin-polarised): 98 s on 16 vCPUs (Intel Xeon).", "Together these used 41 vCPU-minutes."]}}